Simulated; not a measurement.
{"series": "Binding of CH₂N₅⁻, to give In(III) with n × 5-aminotetrazolate, at a net charge of +3 − n", "what_changes": "the number of ligands, n", "about": "These values are gathered from the members' own records, and the series may have further members that aren't given here. A pair of members is compared in the methods that have both. The methods disagree on it if two put it in opposite orders, each by more than any stated margin, and it's otherwise too close to tell if one is within that margin. Signs are counted likewise. A percentage is null where the mean size is within the margin. Agreement between methods doesn't show that they're right.", "quantities": [{"quantity": "log₁₀ K of binding, with 12 outer waters", "methods_and_checks": ["Single points in def2-TZVPD and SMD water, with any CCSD(T) in a local approximation (DLPNO) and near its basis limit, on B3LYP-D4's structures and vibrations of the lowest forms that a learned potential proposed, at 25 °C. Any CCSD(T) has ωB97M-V's outer waters. All methods share their arrangements, which scatter by about 6 kJ/mol a solute, so small differences between members may be chance. Against 553 binding constants that were measured, or follow from measured constants, ωB97M-V's values with 12 outer waters were 2.5 powers of ten off on average (50% of their mean size), with a mean error of +1.8. The other methods' average misses were: PBE0-D3(BJ) 3.3, r²SCAN-D4 2.9, CCSD(T) 2.5 (on 131). Between like-charged cases that differ only in the ion or the ligand, the 2741 changes were off by 67% of their measured mean size, and 92% of the 1754 of a power of ten or more had the right sign. Within one oxidation state, the 2708 changes were off by 67% of their measured mean size, and 92% of the 1736 of a power of ten or more had the right sign. The check of ωB97M-V, whose marks were 2 powers of ten, 50% and 85%, was missed."], "members": [{"member": "n = 1", "note": "[In(H₂O)₆]³⁺ + CH₂N₅⁻ ⇌ [In(CH₃N₅)(OH)(H₂O)₄]²⁺ + H₂O.", "ωB97M-V": 5.3, "PBE0-D3(BJ)": 5.7, "r²SCAN-D4": 6.0, "CCSD(T)": 4.6}, {"member": "n = 2", "note": "[In(CH₃N₅)(OH)(H₂O)₄]²⁺ + CH₂N₅⁻ ⇌ [In(CH₂N₅)(CH₃N₅)(OH)(H₂O)₃]⁺ + H₂O.", "ωB97M-V": 3.9, "PBE0-D3(BJ)": 2.9, "r²SCAN-D4": 2.9}], "agreement": {"margin": 0.5, "all methods": {"on_each_member's_sign": {"agree": 2, "disagree": 0}, "on_each_pair's_order": {"agree": 1, "disagree": 0}}, "PBE0-D3(BJ) against ωB97M-V": {"on_each_member's_sign": {"agree": 2, "disagree": 0}, "on_each_pair's_order": {"agree": 1, "disagree": 0}, "mean_difference": -0.3, "mean_absolute_difference_as_percent_of_the_mean_size": 15.2, "mean_absolute_difference_in_changes_between_members_as_percent_of_their_mean_size": 100.0}, "r²SCAN-D4 against ωB97M-V": {"on_each_member's_sign": {"agree": 2, "disagree": 0}, "on_each_pair's_order": {"agree": 1, "disagree": 0}, "mean_difference": -0.15, "mean_absolute_difference_as_percent_of_the_mean_size": 18.5, "mean_absolute_difference_in_changes_between_members_as_percent_of_their_mean_size": 121.4}}}, {"quantity": "log₁₀ K of binding, with no outer waters", "methods_and_checks": ["Single points in def2-TZVPD and SMD water, with any CCSD(T) in a local approximation (DLPNO) and near its basis limit, on B3LYP-D4's structures and vibrations of the lowest forms that a learned potential proposed, at 25 °C. Each species' form was chosen by ωB97M-V, allowing for outer waters, and so needn't be its lowest without them, or in another method. Against 553 binding constants that were measured, or follow from measured constants, ωB97M-V's values with no outer waters were 9.3 powers of ten off on average (185% of their mean size), with a mean error of +9.3. The other methods' average misses were: PBE0-D3(BJ) 10.0, r²SCAN-D4 10.1, LC-ωPBE-D3(BJ) 10.4, CCSD(T) 9.1 (on 188). Between like-charged cases that differ only in the ion or the ligand, the 2741 changes were off by 121% of their measured mean size, and 93% of the 1754 of a power of ten or more had the right sign. Within one oxidation state, the 2708 changes were off by 120% of their measured mean size, and 93% of the 1736 of a power of ten or more had the right sign. The check of ωB97M-V, whose marks were 2 powers of ten, 50% and 85%, was missed."]}, {"quantity": "the product's shortest bond from the centre to that ligand, in Å", "methods_and_checks": ["B3LYP-D4 in C-PCM water, with no outer waters. Each species' form was chosen by ωB97M-V, allowing for outer waters, and so needn't be its lowest without them, or in another method."], "members": [{"member": "n = 1", "note": "In [In(CH₃N₅)(OH)(H₂O)₄]²⁺.", "B3LYP-D4": 2.227}, {"member": "n = 2", "note": "In [In(CH₂N₅)(CH₃N₅)(OH)(H₂O)₃]⁺.", "B3LYP-D4": 2.2}]}]}